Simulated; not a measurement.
{"formula": "CsRbAgSb", "space_group": "Ama2", "property": "Mössbauer parameters", "of": {"nucleus": "121Sb"}, "method": {"name": "r²SCAN+rVV10", "program": "dft", "known_error": "In our tests its isomer shifts missed 16 measured ones by 0.5 mm/s on average, and its quadrupole couplings missed 83 measured ones of various elements, three of them Sb's, by 10% in the median."}, "notes": ["The parameters are for atoms at rest. Velocities are for the γ ray of 37.13 keV. The coupling is eQVzz, for the ground level's tabulated quadrupole moment Q of −543 mb (Stone, IAEA, INDC(NDS)-0833, 2021).", "The isomer shift is against InSb, from the density at the nucleus by a straight line that is fitted to the measured shifts of 16 sites. In our tests that line put InSb itself at +0.47 mm/s, and not at zero. How well it ranks similar crystals hasn't been tested.", "Spin–orbit coupling is left out, which can move the gradients at and beside Sb. In our tests it moved some heavy elements' by next to nothing, and Bi's in Bi₂Se₃ by over half.", "The remaining notes are on the crystal's structure and ground state.", "The gap in r²SCAN+rVV10 is typically 20 to 30% too narrow, by our tests."], "caution": "The crystal's structure or ground state is in some doubt; see the notes after the results.", "values": {"sites": {"Sb": {"isomer_shift_mm_per_s": 1.0, "quadrupole_coupling_mm_per_s": 4.12, "Vzz_1e21_V_per_m2": -9.4, "asymmetry": 0.68, "Vzz_axis": "at 85° to its shortest bond (to Ag)"}}}, "structure": {"cell": {"a": 6.602, "b": 8.428, "c": 11.22}, "sites": [["Cs", "4b", 0.25, 0.1516, 0], ["Rb", "4b", 0.25, 0.1535, 0.3378], ["Ag", "4a", 0, 0, 0.6749], ["Sb", "4b", 0.25, 0.2517, 0.6676]], "relaxed_in": "r²SCAN+rVV10", "starting_structure": "a calculated one from the Open Quantum Materials Database"}, "ground_state": {"method": "r²SCAN+rVV10", "program": "dft", "energy_above_hull_meV_per_atom": 10, "magnetic_order": "none"}, "notes_on_the_results": {"notes": ["By Löwdin's projections, Sb's valence shell holds 1.66 s and 4.22 p electrons, of which the p orbital along the axis of Vzz holds 1.48 electrons, and the two across it 1.37 each on average. These counts move charge from anions to cations, so they compare only between sites with like neighbours, and to about 0.03 electron. In our tests an imbalance of under 0.2 electron followed the gradient poorly. In a few test crystals an s electron was worth about −19 mm/s of shift, and a p electron +1.", "The remaining notes are on the crystal's structure and ground state.", "The crystal lies 10 meV per atom above another structure of this formula, one from OQMD in space group P2_1/m."]}, "run_times": {"this_property": ["r²SCAN+rVV10 single point with electric field gradients (8 atoms, 144 k-points): 44 s on 4 vCPUs (Intel Xeon).", "r²SCAN+rVV10 single point (8 atoms, 144 k-points): 38 s on 4 vCPUs (Intel Xeon).", "Together these used 5.5 vCPU-minutes."]}}